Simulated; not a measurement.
{"formula": "NbPdPt", "space_group": "Imm2", "property": "Bader charges", "method": {"name": "r²SCAN, with Bader's analysis of the density", "program": "our DFT code", "known_error": "In our tests on over 100 crystals, our DFT code's and VASP's mean charges of an element differed by 0.01 e in the median, and by about 0.3 e at most, in perchlorates, where our DFT code's match a calculation with all the electrons."}, "notes": ["A Bader charge is not an oxidation state: in a salt it's usually smaller, and in an alloy it also counts how the atoms share the space.", "Our own script averages the atoms' charges, and gives any maximum of the density on a bond between two like atoms of a non-metal or metalloid to those atoms.", "Electrons between the atoms, as in an electride, count as an atom's unless the density has a maximum there.", "The values leave out spin–orbit coupling."], "caution": "The crystal's structure or ground state is in some doubt; see the notes after the results.", "values": {"mean_charges_e": {"Nb": 1.35, "Pd": -0.47, "Pt": -0.88}, "mean_basin_volumes_Å3": {"Nb": 12.9, "Pd": 15.8, "Pt": 18.4}}, "structure": {"cell": {"a": 2.814, "b": 3.958, "c": 8.449}, "sites": [["Nb", "2a", 0, 0, 0], ["Pd", "2a", 0, 0, 0.3326], ["Pt", "2a", 0, 0, 0.6636]], "relaxed_in": "r²SCAN", "starting_structure": "a calculated one from the Open Quantum Materials Database"}, "ground_state": {"method": "r²SCAN", "program": "our DFT code", "energy_above_hull_meV_per_atom": 24, "magnetic_order": "none"}, "notes_on_the_results": {"notes": ["The remaining notes are on the crystal's structure and ground state.", "The crystal lies 24 meV per atom above another structure of this formula, one from OQMD in space group Cmcm."]}, "run_times": {"this_property": ["Our DFT code, r²SCAN single point with Bader charges (3 atoms, 4,608 k-points): 43 s on 4 vCPUs (Intel Xeon)."]}}